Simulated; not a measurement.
{"formula": "K2CePd3S6", "space_group": "Fmmm", "property": "electric field gradients and quadrupole couplings", "method": {"name": "r²SCAN+rVV10", "program": "dft", "known_error": "In our tests on 74 crystals, 83 quadrupole couplings of various elements lay typically 10% from the measured ones, and within 25% four times in five, though small ones can be far off."}, "notes": ["The gradients are for atoms at rest. Vzz is the tensor's principal value of largest size. A coupling is the size of eQVzz/h, for the isotope's tabulated quadrupole moment Q (Stone, IAEA, INDC(NDS)-0833, 2021). A site's number counts its element's sites in the structure's order.", "Spin–orbit coupling is left out, which can move the gradients at and beside Ce. In our tests it moved some heavy elements' by next to nothing, and Bi's in Bi₂Se₃ by over half.", "The remaining notes are on the crystal's structure and ground state.", "r²SCAN leaves the 4f electron of trivalent Ce at the Fermi level, which can make an insulator a metal. A partly filled 4f shell has several states in r²SCAN, and a calculation can end in one that is up to 0.1 eV per atom above the lowest."], "caution": "Some of these results are doubtful; see the notes after them.", "structure": {"cell": {"a": 9.762, "b": 13.811, "c": 16.813}, "sites": [["K", "8f", 0.25, 0.25, 0.25], ["K", "8h", 0, 0.2059, 0], ["Ce", "8i", 0, 0, 0.3298], ["Pd", "8g", 0.3258, 0, 0], ["Pd", "16n", 0.1606, 0, 0.1552], ["S", "16m", 0, 0.1171, 0.1954], ["S", "32p", 0.1924, 0.1171, 0.3999]], "relaxed_in": "r²SCAN+rVV10", "starting_structure": "a guess, made by putting other elements into another crystal's structure, and relaxing or resizing it with learned potentials"}, "values": {"sites": {"K1": {"Vzz_1e21_V_per_m2": -0.36, "asymmetry": 0.09, "Vzz_axis": "along c", "isotope": "39K", "quadrupole_coupling_size_MHz": 0.522, "highest_NQR_line_MHz": 0.261}, "K2": {"Vzz_1e21_V_per_m2": 0.84, "asymmetry": 0.28, "Vzz_axis": "along b", "isotope": "39K", "quadrupole_coupling_size_MHz": 1.23, "highest_NQR_line_MHz": 0.621}, "Ce": {"Vzz_1e21_V_per_m2": -7.27, "asymmetry": 0.21}, "Pd1": {"Vzz_1e21_V_per_m2": null}, "Pd2": {"Vzz_1e21_V_per_m2": null}, "S1": {"Vzz_1e21_V_per_m2": -10.2, "asymmetry": 0.11, "isotope": "33S", "quadrupole_coupling_size_MHz": 17.1, "highest_NQR_line_MHz": 8.55}, "S2": {"Vzz_1e21_V_per_m2": -10.8, "asymmetry": 0.11, "isotope": "33S", "quadrupole_coupling_size_MHz": 18.2, "highest_NQR_line_MHz": 9.12}}}, "ground_state": {"method": "r²SCAN+rVV10", "program": "dft", "energy_above_hull_meV_per_atom": 0, "magnetic_order": "none"}, "notes_on_the_results": {"notes": ["In 10²¹ V/m², Vzz comes out as +3.43 (asymmetry 0.77) at Pd1 and +2.98 (asymmetry 0.58) at Pd2. That isn't given as a value, since it's what is left of large parts that cancel, on which our codes have disagreed.", "The remaining notes are on the crystal's structure and ground state.", "At its size, the gap in r²SCAN+rVV10 is typically 20 to 40% too narrow, by our tests, and can be under half the real one.", "Its Ce comes out tetravalent, with no moment, which is doubtful in a compound without N, O, F or Cl: in our tests Ce was trivalent in all 30 such compounds that had a gap and a measured structure, though most of their formulas ask for that. So the real crystal, if it exists, may have moments on Ce, and then a narrower gap or none, whatever the method's usual error."]}, "run_times": {"this_property": ["r²SCAN+rVV10 single point with electric field gradients (24 atoms, 72 k-points): 57 s on 16 vCPUs (Intel Xeon)."]}}